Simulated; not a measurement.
{"formula": "Ca(N3)2", "space_group": "Fddd", "property": "lattice thermal conductivity", "of": {"temperature_K": 300}, "method": {"name": "the phonons' Boltzmann equation with three-phonon, four-phonon and isotope scattering, and wave-like tunnelling between branches, on forces from r²SCAN", "program": "The DFT code, and phono3py 4.13, with our own scripts for the force constants, the four-phonon rates and the isotopes' scattering", "known_error": "In our test of r²SCAN near 300 K on 44 crystals that are bonded in three dimensions, it lay typically 13% above single crystals' measured values and 50% above polycrystals', and one in ten was off by a factor of 2. Our first tests had four-phonon rates from the quartic constants alone. With this record's method, on r²SCAN's or r²SCAN+rVV10's forces from the DFT code, 68 crystals' conductivities near 300 K lay a median of 12% above their measured values, and missed them by a factor of 1.3 on average. Most of those have no molecular ion."}, "notes": ["The conductivity is a mean over directions, for the perfect lattice as it is at 0 K, whether or not that survives to this temperature.", "The force constants were fitted to the forces in 100 randomly displaced supercells, with Born charges found by perturbation theory with r²SCAN.", "The strongest bonds set the cubic forces' share, which says little of a loosely held atom.", "The carriers' medians are weighted by the heat that each mode carries, and that of the free path needn't be the product of the other two. These medians follow whichever modes still carry the heat, so more scattering can raise them.", "Branches are counted from the lowest at each wavevector.", "The phonons' mesh has 700 wavevectors, and a listed mode's share of the heat is that of all its equivalent wavevectors together. The modes nearest Γ also stand for the longer waves that the mesh misses, so their shares, and those of the lowest frequencies, depend on the mesh.", "Tunnelling between branches is in the conductivity, and is left out of the shares of the heat and of the medians.", "The grains' walls are taken to scatter every phonon. The values by axis within one grain have the bulk crystal's tunnelling.", "An element's sites are numbered in the order in which the structure lists them.", "Wavevectors q are in the reciprocal axes of the conventional cell.", "The remaining notes are on the crystal's structure and ground state.", "r²SCAN makes azides too stable beside N₂. So an azide can seem stable though the real one would release energy by giving off N₂.", "The gap in r²SCAN is typically 20 to 30% too narrow, by our tests."], "caution": "The crystal's structure or ground state is in some doubt; see the notes after the results.", "values": {"conductivity_W_per_m_K": 3.1, "conductivity_by_axis_W_per_m_K": {"a": 3.6, "b": 3.6, "c": 2.2}, "isotopically_pure_conductivity_W_per_m_K": 3.2, "conductivity_in_100_nm_grains_W_per_m_K": 2.8, "conductivity_by_axis_within_one_100_nm_grain_W_per_m_K": {"a": 3.3, "b": 3.2, "c": 1.9}, "frequency_below_which_heat_is_carried_in_100_nm_grains_cm-1": {"50%": 100, "90%": 198}, "percent_of_heat_by_the_lowest_three_branches_in_100_nm_grains": 49, "lattice_thermal_diffusivity_mm2_per_s": 1.5, "isochoric_heat_capacity_MJ_per_m3_K": 2.1, "heat_carriers": {"median_free_path_nm": 5.9, "median_speed_km_per_s": 2.8, "median_lifetime_ps": 2.2, "percent_of_heat_capacity_that_carries_half_the_heat": 3.2}, "frequency_below_which_heat_is_carried_cm-1": {"50%": 91, "90%": 193}, "percent_of_heat_by_frequency_cm-1": {"0 to 50": 24, "50 to 75": 16, "75 to 100": 15, "100 to 125": 12, "125 to 150": 11, "150 to 175": 8, "175 to 200": 5, "200 to 225": 3, "225 to 250": 3, "over 250": 2}, "percent_of_heat_by_branch": {"1": 19, "2": 20, "3": 15, "4": 7, "5": 10, "6": 4, "7 to 42": 24}, "modes_that_carry_the_most_heat": [{"branch": 3, "at": "q = (0, 0, 1/5)", "equivalent_wavevectors": 2, "frequency_cm-1": 32, "speed_km_per_s": 5.3, "lifetime_ps": 22, "percent_of_heat": 2.3}, {"branch": 3, "at": "q = (0, 1/5, 0)", "equivalent_wavevectors": 2, "frequency_cm-1": 40, "speed_km_per_s": 6.6, "lifetime_ps": 11, "percent_of_heat": 1.7}, {"branch": 2, "at": "q = (0, 1/5, 0)", "equivalent_wavevectors": 2, "frequency_cm-1": 27, "speed_km_per_s": 4.4, "lifetime_ps": 22, "percent_of_heat": 1.6}, {"branch": 1, "at": "q = (0, 1/5, 1/5)", "equivalent_wavevectors": 4, "frequency_cm-1": 29, "speed_km_per_s": 3.3, "lifetime_ps": 21, "percent_of_heat": 1.5}, {"branch": 2, "at": "q = (0, 1/5, 1/5)", "equivalent_wavevectors": 4, "frequency_cm-1": 31, "speed_km_per_s": 4.0, "lifetime_ps": 14, "percent_of_heat": 1.5}, {"branch": 1, "at": "q = (1/7, 1/5, 1/5)", "equivalent_wavevectors": 8, "frequency_cm-1": 38, "speed_km_per_s": 3.4, "lifetime_ps": 7.8, "percent_of_heat": 1.3}, {"branch": 3, "at": "q = (0, 1/5, 1/5)", "equivalent_wavevectors": 4, "frequency_cm-1": 49, "speed_km_per_s": 5.8, "lifetime_ps": 5.5, "percent_of_heat": 1.2}, {"branch": 1, "at": "q = (1/7, 0, 1/5)", "equivalent_wavevectors": 4, "frequency_cm-1": 34, "speed_km_per_s": 3.5, "lifetime_ps": 12, "percent_of_heat": 1.2}], "heat_capacity_weighted_anharmonic_linewidth_percent_of_frequency": 2.6, "cubic_forces_at_classical_thermal_displacements_percent_of_harmonic": 17, "four_phonon_percent_of_heat_carrying_phonons_scattering": 10, "tunnelling_percent_of_conductivity": 16}, "structure": {"origin_choice": 2, "cell": {"a": 5.909, "b": 11.049, "c": 11.28}, "sites": [["Ca", "8a", 0.125, 0.125, 0.125], ["N", "16g", 0.125, 0.125, 0.4994], ["N", "32h", 0.0261, 0.3065, 0.9986]], "relaxed_in": "r²SCAN", "starting_structure": "a calculated one from the Materials Project"}, "ground_state": {"method": "r²SCAN", "program": "dft", "energy_above_hull_meV_per_atom": 86, "magnetic_order": "none"}, "notes_on_the_results": {"notes": ["The isotopes' scattering is by Tamura's formula, with each atom's density of modes from our own sum over 23,809 wavevectors, in place of phono3py's widths.", "The four-phonon rates are our own sum of the golden rule. Beside the quartic constants, their amplitude has the cubic ones in second order, which cancel much of the quartic term where stiff bonds swing.", "Resonances, which the three-phonon rates already count, are subtracted from the four-phonon ones, and a rate that then falls below zero is set to zero.", "The conductivity would be 14% higher without four-phonon scattering, and 3% higher in the relaxation-time approximation.", "Our own correction for the longest sound waves, which phono3py's mesh samples poorly, gives 7% of the conductivity.", "Tunnelling isn't calculated again for the mean values without four-phonon scattering, with one isotope of each element and in grains, but is held at 0.50 W/(m K).", "By the fitted force constants, the lowest optical mode at Γ is 67 cm⁻¹, with 99% of its kinetic energy on N (77% on N2 and 22% on N1); and the lowest mode of the waves that double the cell, at the zone-boundary point q = (0, 0, 1), is 69 cm⁻¹, moving the atoms mostly along b, with 76% of its kinetic energy on N (53% on N2 and 23% on N1) and 24% on Ca.", "A separate calculation of its harmonic spectrum, by frozen waves, found no imaginary mode at its own wavevectors.", "The remaining notes are on the crystal's structure and ground state.", "Learned potentials relaxed some other structures of this formula and put them higher, and DFT didn't calculate them, so one may still be lower."]}, "run_times": {"this_property": ["Drawing of randomly displaced supercells: 2 s on 4 vCPUs (Intel Xeon).", "r²SCAN single point, 44 runs: from 10 s (42 atoms, 6 k-points) to 20 s (56 atoms, 4 k-points) on 4 vCPUs (AMD EPYC), summing to 10 min.", "r²SCAN single point, 60 runs: from 6 s (70 atoms, 4 k-points) to 16 s (70 atoms, 6 k-points) on 16 vCPUs, summing to 9.3 min.", "r²SCAN DFPT permittivity and Born charges with their ground state (14 atoms, 45 k-points, further k-points of its own for the field's response): 9 s on 16 vCPUs (AMD EPYC).", "phono3py and our own script, phonon Boltzmann transport with three-phonon scattering and randomly sampled four-phonon processes, after a fit of force constants to given forces (14 atoms, 700 three-phonon q-points): 27 min on 16 vCPUs (AMD EPYC).", "Together these used 10 vCPU-hours."]}}